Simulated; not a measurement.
{"step": "acac* → CH3C(O)CHC(CH2)O* + H*", "abbreviations": {"acac": "acetylacetonate, C5H7O2"}, "face": "Ir(100)", "about": "Part of a network of reactions for the thermal atomic layer deposition of Ir on itself. The slab was cut from the crystal at rev-vdW-DF2's lattice (a = 3.859 Å), and is 7.7 Å thick, with its lowest 60% of atoms held. In rev-vdW-DF2 its surface energy is 22% above that of the lowest face that was tried, (111). In rev-vdW-DF2's tests of this slab with Cl, CO and an adatom, a finer k-mesh than the energies' moved an energy of adsorption by up to 0.009 eV (0.5%), a wider cell (where the site was the same) by 0.02 eV (0.9%), and more held layers by 0.06 eV (3.3%), where the percentages are of those energies' mean size. This face is as it was cut. A real clean Ir(100) takes on a denser, nearly hexagonal top layer, which many adsorbates undo, and which wasn't calculated.", "method": "Plane-wave PAW DFT in our DFT code. rev-vdW-DF2 made the structures and vibrations, from starts that learned potentials proposed, and r²SCAN+rVV10, optB88-vdW and RPBE are single points on those structures. optB88-vdW is close kin to rev-vdW-DF2, so their agreement shows little, and RPBE has no dispersion, so it binds large fragments too weakly. A star marks what is adsorbed. Each fragment is alone in its cell on a clean face, where a film that grows is crowded and rough. Energies are electronic, with no zero-point energy unless they say so. The slab is Ir80, with its lowest 48 atoms held, in a cell of 1.19 nm² by 25 Å, with a dipole correction. Its k-mesh is 2×2 shifted for structures and 3×3 shifted for energies, which are extrapolated from a Gaussian smearing of 0.2 eV. Each energy had a search for lower electronic states. rev-vdW-DF2's also tested for a magnet, and the other methods have spin only where it found one. Wavenumbers are with the slab held still, so by the reduced mass the stretch of a bond to one of its atoms is too low, by up to about half where that atom is much the lighter. Reactants and products are each at their lowest found, and apart, from runs that aren't among those timed here. Atoms count as bonded within 1.22 times the sum of their covalent radii plus 0.1 Å, and hollows of different stacking aren't told apart.", "search": "The learned potential PET-MAD began 18 scans and 40 guesses with the bonds half made, and refined the lowest, which it also tried at 24 other places. Another learned potential climbed from 32 copies of the lowest tops. DFT tried 2 of the lowest paths, and a lower one may exist. Moves between sites and conformers are taken to be faster than the step. One calculator jumped between all these structures, which is the likely cause of any warning on its trajectory's energy.", "known_errors": ["Against 15 barriers of small molecules on Ru, Rh, Ir and NiAl, derived from measurements (three are those of functionals that match molecular beams, one of them RPBE), the mean absolute error was 0.41 eV (46% of the mean size) in rev-vdW-DF2, 0.50 (55%) in r²SCAN+rVV10, 0.35 (39%) in optB88-vdW and 0.16 (18%) in RPBE. On average rev-vdW-DF2 put the 7 from the gas 0.56 eV (77%) too low, the 5 splittings on the surface 0.29 eV (31%) too low and the 3 recombinations 0.28 eV (22%) too high. In rev-vdW-DF2, 29 differences between them of over 0.2 eV (0.87 on average) were 58% off, and 86% had the right sign. So rev-vdW-DF2 missed our pass mark (0.2 eV and 25%, with differences under 50% off and 85% right in sign). RPBE met it. Trends between faces are barely tested. No measured case had a halogen, a precursor or a large ligand, or was on Mo or a silicide.", "A random 162 steps were searched again on PET-MAD alone, about three times as hard and from another seed. In rev-vdW-DF2 its top was over 0.1 eV lower (about 14% of a typical barrier) in 24, and that much higher in 11. Only 10 of the lower ones were converged saddles that lead to the products, and those were at most 0.5 eV lower.", "As a test of the program alone, VASP made r²SCAN+rVV10 single points on the same structures for 1099 steps of smaller fragments without spin. Its barriers differed from our DFT code's by a mean 0.004 eV (0.6% of their mean size), and by at most 0.03."], "outcome": "The top is a saddle that was converged on DFT's forces, with a negative curvature along its mode. DFT relaxations from its two sides gave the structures before and after it. Those could stop at 0.05 eV/Å, so either may be a shelf and no true minimum.", "top_above_the_reactants_eV": {"rev-vdW-DF2": 0.52, "r²SCAN+rVV10": 0.38, "optB88-vdW": 0.62, "RPBE": 0.88, "range": "0.50 eV, 83% of their mean size (0.24 eV without RPBE)"}, "reaction_energy_eV": {"rev-vdW-DF2": -0.56, "r²SCAN+rVV10": -0.78, "optB88-vdW": -0.48, "RPBE": -0.16, "range": "0.62 eV, 125% of their mean size (0.30 eV without RPBE)", "signs": "agree"}, "rates": {"about": "By transition-state theory, at kT/h over the highest in free energy of the top and the two sides, with no tunnelling, diffusion or count of equivalent paths. Where two fragments meet, a constant is per site, and is to be multiplied by both coverages. The adsorbate's atoms vibrate harmonically on a rigid slab, with imaginary modes and those under 50 cm⁻¹ raised to that, which understates the entropy of what is loosely bound.", "°C": [200, 300, 400], "forward": {"rev-vdW-DF2_zero_point_change_to_the_top_eV": -0.12, "rev-vdW-DF2_prefactor_over_the_top_at_300_°C_per_s": "1.3e+12", "log10_rate_constant_per_s": {"rev-vdW-DF2": [7.8, 8.6, 9.1], "r²SCAN+rVV10": [9.3, 9.8, 10.2], "optB88-vdW": [6.8, 7.7, 8.4], "RPBE": [4.0, 5.4, 6.4], "range": [5.3, 4.4, 3.8], "range_without_RPBE": [2.5, 2.1, 1.8]}}, "backward": {"rev-vdW-DF2_zero_point_change_to_the_top_eV": -0.01, "rev-vdW-DF2_prefactor_over_the_top_at_300_°C_per_s": "1.3e+13", "log10_rate_constant_per_s": {"rev-vdW-DF2": [1.7, 3.7, 5.1], "r²SCAN+rVV10": [0.8, 3.0, 4.5], "optB88-vdW": [1.5, 3.6, 5.0], "RPBE": [2.1, 4.1, 5.4], "range": [1.3, 1.1, 0.9], "range_without_RPBE": [0.9, 0.7, 0.6]}}}, "in_rev-vdW-DF2": {"apart": {"acac*": "C to 1 Ir (×2); O to 1 Ir (×2); C to 2 Ir", "CH3C(O)CHC(CH2)O*": "C to 1 Ir (×3); O to 2 Ir (×2)", "H*": "H to 2 Ir"}, "along_the_path": {"before": {"eV_against_the_top_on_the_structures_mesh": -0.27, "parting_C1–H3_Å": 1.1, "bonded": "O to 2 Ir (×2); C to 1 Ir (×2)"}, "top": {"eV_against_the_top_on_the_structures_mesh": 0.0, "parting_C1–H3_Å": 1.34, "bonded": "C to 1 Ir (×3); H to 1 Ir; O to 2 Ir (×2)"}, "after": {"eV_against_the_top_on_the_structures_mesh": -0.81, "parting_C1–H3_Å": 2.32, "bonded": "C to 1 Ir (×3); H to 2 Ir; O to 2 Ir (×2)"}}, "at_the_top": {"bonds_to_the_slab_Å": {"C1–Ir(s)": [2.34], "H3–Ir(s)": [1.72], "O6–Ir(s)": [2.11, 2.19], "C7–Ir(s)": [2.11], "C9–Ir(s)": [2.18], "O14–Ir(s)": [2.13, 2.16]}, "own_bonds_Å": {"C1–H3": 1.34, "C1–C5": 1.47, "C5–O6": 1.36, "C5–C7": 1.45, "C7–C9": 1.52, "C9–C10": 1.52, "C9–O14": 1.42}, "bader_charge_e": -0.83, "bader_charges_e": {"C1": -0.07, "C5": 0.51, "O6": -1.0, "C7": -0.09, "C9": 0.4, "C10": 0.03, "O14": -0.93}, "work_function_eV": {"clean": 5.81, "with_it": 4.72}, "d_band_centre_of_the_bonded_atoms_when_clean_eV": -2.02, "largest_move_of_a_slab_atom_Å": 0.23, "wavenumbers_cm-1": "495i 147 162 174 224 233 242 302 309 339 366 433 457 518 539 576 594 727 801 839 877 903 909 1013 1059 1080 1113 1133 1168 1231 1324 1344 1396 1417 1424 1787 2921 2968 2989 3003 3038 3074", "structure_Å": "C1 0.00 0.00 2.43; H2 0.66 -0.65 3.03; H3 -0.35 -1.06 1.68; H4 -0.93 0.26 2.94; C5 0.74 1.16 1.91; O6 2.05 0.98 1.60; C7 0.34 2.56 2.01; H8 -0.46 2.82 2.71; C9 1.52 3.51 1.90; C10 2.45 3.55 3.10; H11 2.87 2.56 3.31; H12 3.28 4.25 2.93; H13 1.88 3.89 3.99; O14 1.12 4.83 1.60; Ir(s) -0.35 -0.31 0.13; Ir(s) 2.47 -0.39 0.05; Ir(s) 2.47 2.58 0.17; Ir(s) -0.36 2.46 0.02; Ir(s) -0.36 5.16 0.06; Ir(s) 2.51 5.24 0.04"}}, "run_times": ["a search for a fragment's poses with the learned potential PET-MAD (94 atoms): 1,324 s on 16 vCPUs (Intel Xeon).", "a search for a step's saddles with the learned potential PET-MAD (94 atoms): 666 s on 16 vCPUs (AMD EPYC).", "rev-vdW-DF2 search for a saddle and its ends in our DFT code, with the learned potential PET-MAD choosing the steps (94 atoms): 1,028 s on 16 vCPUs (AMD EPYC).", "rev-vdW-DF2 relaxation of a slab in our DFT code (80 atoms): 58 s on 16 vCPUs (Intel Xeon).", "rev-vdW-DF2 single point on a slab in our DFT code, with a search for lower electronic states, 3 runs (80 to 94 atoms): 29 to 641 s each on 16 vCPUs (AMD EPYC).", "r²SCAN+rVV10 single point on a slab in our DFT code, with a search for lower electronic states, 2 runs (80 to 94 atoms): 193 to 786 s each on 16 vCPUs (AMD EPYC, Intel Xeon).", "optB88-vdW single point on a slab in our DFT code, with a search for lower electronic states, 2 runs (80 to 94 atoms): 49 to 123 s each on 16 vCPUs (AMD EPYC).", "RPBE single point on a slab in our DFT code, with a search for lower electronic states, 2 runs (80 to 94 atoms): 56 to 57 s each on 16 vCPUs (AMD EPYC).", "searches for saddles and their ends with a learned potential, and not DFT (94 atoms): 28 s on one shared H100.", "rev-vdW-DF2 force constants of an adsorbate by finite differences in our DFT code, 3 runs (94 atoms): 710 to 2,169 s each on 16 vCPUs (AMD EPYC, Intel Xeon)."]}